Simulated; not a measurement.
{"formula": "Y3ScSb2", "space_group": "Immm", "property": "Bader charges", "method": {"name": "r²SCAN+rVV10, with Bader's analysis of the density", "program": "our DFT code", "known_error": "In our tests on over 100 crystals, our DFT code's and VASP's mean charges of an element differed by 0.01 e in the median, and by about 0.3 e at most, in perchlorates, where our DFT code's match a calculation with all the electrons."}, "notes": ["Sites are numbered by element in the order of the structure's list, and are given only where an element's atoms differ by 0.05 e or more.", "A Bader charge is not an oxidation state: in a salt it's usually smaller, and in an alloy it also counts how the atoms share the space.", "Our own script averages the atoms' charges, and gives any maximum of the density on a bond between two like atoms of a non-metal or metalloid to those atoms.", "Electrons between the atoms, as in an electride, count as an atom's unless the density has a maximum there.", "The values leave out spin–orbit coupling.", "The remaining notes are on the crystal's structure and ground state.", "r²SCAN+rVV10 can give a metal moments that are too large, or that the real one lacks, and can choose the wrong order."], "values": {"mean_charges_e": {"Y": 1.28, "Sc": 0.66, "Sb": -2.24}, "charges_of_unlike_sites_e": {"Y1": 0.91, "Y2": 1.46}, "mean_basin_volumes_Å3": {"Y": 19.6, "Sc": 18.5, "Sb": 41.9}}, "structure": {"cell": {"a": 4.342, "b": 4.444, "c": 16.683}, "sites": [["Y", "2a", 0, 0, 0], ["Y", "4j", 0.5, 0, 0.178], ["Sc", "2c", 0.5, 0.5, 0], ["Sb", "4j", 0.5, 0, 0.3655]], "relaxed_in": "r²SCAN+rVV10", "starting_structure": "a calculated one from the Alexandria database"}, "ground_state": {"method": "r²SCAN+rVV10", "program": "our DFT code", "energy_above_hull_meV_per_atom": 32, "magnetic_order": "ferromagnetic"}, "run_times": {"this_property": ["Our DFT code, r²SCAN+rVV10 single point with Bader charges (6 atoms, 512 k-points, spin-polarised): 61 s on 16 vCPUs (Intel Xeon)."]}}